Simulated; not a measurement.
{"formula": "Sr7Os4O19", "space_group": "C2/m", "property": "lattice thermal conductivity", "of": {"temperature_K": 300}, "method": {"name": "the phonons' Boltzmann equation with three-phonon, four-phonon and isotope scattering but none by electrons or spins, and wave-like tunnelling between branches, on forces from r²SCAN", "program": "The DFT code, phono3py 4.13 and FourPhonon 1.3, with our own scripts for the force constants", "known_error": "In our test on six metals, against the lattice's part in published calculations that have the electrons' scattering, three came within 15% and three were about 2 to 4 times too high, and four carbides and nitrides that we checked for their high values were 4 to 9 times too high."}, "notes": ["The crystal is taken as perfectly ordered, and any mixing of its elements on one kind of site, as in a solid solution, would usually lower the conductivity, and greatly if their masses differ widely.", "The conductivity is a mean over directions, for the perfect lattice as it is at 0 K, whether or not that survives to this temperature.", "The force constants were fitted to the forces in 36 randomly displaced supercells, without the long-range forces of Born charges, which need a gap.", "The forces are those of the antiferromagnetic state that was calculated, at 0 K. Heat that the spins carry is left out, and so is their scattering of phonons. That scattering would lower the lattice's part, above all where the spins are disordered.", "In r²SCAN the crystal has no gap, or one of under 0.1 eV. Heat that electrons carry, which is most of a good metal's, is left out, and so is their scattering of phonons. In our test, InAs, InSb and black phosphorus, whose calculated gaps are under 0.1 eV, came within 13% of their measured conductivities. Cu, TiC and θ-TaN came within 15% of the lattice's part in published calculations that have that scattering, but W was 4 times as high. Al was about 2 to 3.5 times as high as published even without it. TiN, HfN, TaC and NbC, which were checked for their high values, were 4 to 9 times as high as published lattice parts.", "The strongest bonds set the cubic forces' share, which says little of a loosely held atom.", "The carriers' medians are weighted by the heat that each mode carries, and that of the free path needn't be the product of the other two. These medians follow whichever modes still carry the heat, so more scattering can raise them.", "Branches are counted from the lowest at each wavevector.", "The phonons' mesh has 210 wavevectors, and a listed mode's share of the heat is that of all its equivalent wavevectors together. The modes nearest Γ also stand for the longer waves that the mesh misses, so their shares, and those of the lowest frequencies, depend on the mesh.", "Tunnelling between branches is in the conductivity, and is left out of the shares of the heat and of the medians.", "An element's sites are numbered in the order in which the structure lists them.", "The heat capacity and the diffusivity too are the vibrations' alone.", "The supercells' electrons are smeared by 0.2 eV, which weakens any anomaly that comes from the Fermi surface.", "Wavevectors q are in the reciprocal axes of the conventional cell.", "The values leave out spin–orbit coupling.", "The remaining notes are on the crystal's structure and ground state.", "Without a U, r²SCAN can turn an insulating oxide or halide with moments into a metal.", "The magnetic orders were compared without spin–orbit coupling, which is strong on Os, and can change which is lowest.", "r²SCAN can give a metal moments that are too large, or that the real one lacks, and can choose the wrong order."], "values": {"conductivity_W_per_m_K": 1.8, "conductivity_by_axis_W_per_m_K": {"a": 1.4, "b": 2.2, "c": 1.8}, "principal_conductivities_W_per_m_K": [1.4, 1.8, 2.2], "isotopically_pure_conductivity_W_per_m_K": 1.8, "conductivity_in_100_nm_grains_W_per_m_K": 1.5, "conductivity_by_axis_within_one_100_nm_grain_W_per_m_K": {"a": 1.2, "b": 1.9, "c": 1.4}, "frequency_below_which_heat_is_carried_in_100_nm_grains_cm-1": {"50%": 57, "90%": 214}, "percent_of_heat_by_the_lowest_three_branches_in_100_nm_grains": 58, "lattice_thermal_diffusivity_mm2_per_s": 0.7, "isochoric_heat_capacity_MJ_per_m3_K": 2.56, "heat_carriers": {"median_free_path_nm": 14, "median_speed_km_per_s": 2.5, "median_lifetime_ps": 5.0, "percent_of_heat_capacity_that_carries_half_the_heat": 0.58}, "frequency_below_which_heat_is_carried_cm-1": {"50%": 51, "90%": 168}, "percent_of_heat_by_frequency_cm-1": {"0 to 50": 49, "50 to 100": 31, "100 to 150": 9, "150 to 200": 3, "200 to 250": 2, "250 to 300": 1, "300 to 350": 1, "over 350": 5}, "percent_of_heat_by_branch": {"1": 15, "2": 27, "3": 23, "4": 6, "5": 2, "6": 2, "7 to 90": 25}, "modes_that_carry_the_most_heat": [{"branch": 3, "at": "q = (0, 0, 1/5)", "equivalent_wavevectors": 2, "frequency_cm-1": 34, "speed_km_per_s": 5.1, "lifetime_ps": 21, "percent_of_heat": 5.8}, {"branch": 3, "at": "q = (1/3, 0, 0)", "equivalent_wavevectors": 2, "frequency_cm-1": 41, "speed_km_per_s": 4.7, "lifetime_ps": 12, "percent_of_heat": 3.9}, {"branch": 3, "at": "q = (0, 1/7, 0)", "equivalent_wavevectors": 2, "frequency_cm-1": 44, "speed_km_per_s": 4.8, "lifetime_ps": 9.5, "percent_of_heat": 3.5}, {"branch": 3, "at": "q = (1/3, 0, −1/5)", "equivalent_wavevectors": 2, "frequency_cm-1": 49, "speed_km_per_s": 4.8, "lifetime_ps": 12, "percent_of_heat": 3.5}, {"branch": 2, "at": "q = (0, 1/7, 0)", "equivalent_wavevectors": 2, "frequency_cm-1": 24, "speed_km_per_s": 2.7, "lifetime_ps": 26, "percent_of_heat": 3.0}, {"branch": 2, "at": "q = (0, 1/7, 1/5)", "equivalent_wavevectors": 4, "frequency_cm-1": 32, "speed_km_per_s": 2.9, "lifetime_ps": 12, "percent_of_heat": 2.3}, {"branch": 2, "at": "q = (0, 0, 1/5)", "equivalent_wavevectors": 2, "frequency_cm-1": 20, "speed_km_per_s": 3.1, "lifetime_ps": 23, "percent_of_heat": 2.3}, {"branch": 3, "at": "q = (0, 1/7, 1/5)", "equivalent_wavevectors": 4, "frequency_cm-1": 52, "speed_km_per_s": 4.1, "lifetime_ps": 5.6, "percent_of_heat": 2.3}], "heat_capacity_weighted_anharmonic_linewidth_percent_of_frequency": 3.0, "cubic_forces_at_classical_thermal_displacements_percent_of_harmonic": 17, "four_phonon_percent_of_heat_carrying_phonons_scattering": 11, "tunnelling_percent_of_conductivity": 24}, "structure": {"cell": {"a": 13.645, "b": 5.569, "c": 10.387, "beta": 98.66}, "sites": [["Sr", "2a", 0, 0, 0], ["Sr", "4i", 0.0832, 0, 0.6674], ["Sr", "4i", 0.2934, 0, 0.9113], ["Sr", "4i", 0.3606, 0, 0.5448], ["Os", "4i", 0.1695, 0, 0.2822], ["Os", "4i", 0.4654, 0, 0.1771], ["O", "2b", 0, 0.5, 0], ["O", "4i", 0.103, 0, 0.4316], ["O", "4i", 0.1981, 0, 0.1175], ["O", "4i", 0.4535, 0, 0.3552], ["O", "8j", 0.0709, 0.2541, 0.2158], ["O", "8j", 0.1263, 0.2542, 0.8753], ["O", "8j", 0.2428, 0.2614, 0.6518]], "relaxed_in": "r²SCAN", "starting_structure": "a calculated one from the Materials Cloud three-dimensional crystals database, as copied in the data set Massive Atomic Diversity"}, "ground_state": {"method": "r²SCAN", "program": "dft", "energy_above_hull_meV_per_atom": 0, "magnetic_order": "antiferromagnetic"}, "notes_on_the_results": {"notes": ["The direction of the lowest principal value lies 17° from a.", "The conductivity would be 11% higher without four-phonon scattering, and unchanged in the relaxation-time approximation.", "Our own correction for the longest sound waves, which phono3py's mesh samples poorly, gives 13% of the conductivity.", "The grains' walls are taken to scatter every phonon. The conductivity in grains includes 0.44 W/(m K) of tunnelling, which was calculated again with the walls' scattering added to the modes' widths. The values by axis within one grain include tunnelling.", "Tunnelling isn't calculated again for the mean values without four-phonon scattering and with one isotope of each element, but is held at 0.44 W/(m K).", "By the fitted force constants, the lowest optical mode at Γ is 56 cm⁻¹, with 64% of its kinetic energy on O (35% on O5 and 13% on O7) and 32% on Sr (25% on Sr4); and the lowest mode of the waves that double the cell, at q = (0, 0, 1/2), is 34 cm⁻¹, moving the atoms mostly along b, with 46% of its kinetic energy on Os (28% on Os2 and 19% on Os1), 33% on Sr (21% on Sr3) and 21% on O (11% on O5). Under 40 cm⁻¹ the fit can be off by tens of cm⁻¹, and can hide a weak instability. A mode can be low because its atoms are heavy, so these shares needn't show which atom is held most loosely. But a separate calculation by frozen waves gave 43 cm⁻¹ for the lowest optical mode at Γ. So at least one of the two calculations is off there, and the conductivity may be too.", "A separate calculation of its harmonic spectrum, by frozen waves, found no imaginary mode at its own wavevectors.", "The remaining notes are on the crystal's structure and ground state.", "Against the structure on which the magnetic orders were first compared, the lowest one's relaxation shifts atoms by up to 0.05 Å."]}, "run_times": {"this_property": ["Drawing of randomly displaced supercells: 6 s on 4 vCPUs (AMD EPYC).", "r²SCAN single point, 26 runs (spin-polarised): from 3.2 min (180 atoms, 12 k-points) to 22 min (240 atoms, 12 k-points) on 16 vCPUs, summing to 4.0 h.", "r²SCAN single point, 14 runs (spin-polarised): from 5.0 min (180 atoms, 3×3×3 k-mesh) to 19 min (300 atoms, 12 k-points) on 32 vCPUs, summing to 2.4 h.", "phono3py and FourPhonon, phonon Boltzmann transport with three-phonon scattering and randomly sampled four-phonon processes, after a fit of force constants to given forces (30 atoms, 210 three-phonon q-points): 10 min on 16 vCPUs (AMD EPYC).", "Together these used 144 vCPU-hours."]}}